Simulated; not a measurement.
{"step": "SiFN(CH3)2* → N(CH3)2* + SiF*", "face": "PtSi(011)", "about": "Part of a network of reactions for the thermal atomic layer deposition of PtSi on itself. The slab was cut from the crystal at rev-vdW-DF2's lattice (a = 5.657, b = 3.626, c = 5.967 Å), and is 8.2 Å thick, with its lowest 50% of atoms held and Si outermost. In rev-vdW-DF2 it had the lowest surface energy of 37 endings of 9 low-index faces that aren't polar, each in its smallest cell, at chemical potentials midway between those of the film's equilibria with its two neighbouring solids. In rev-vdW-DF2's tests of this slab with Cl, CO and an adatom, a finer k-mesh than the energies' moved an energy of adsorption by up to 0.02 eV (1.4%), and more held layers by 0.11 eV (9.7%), where the percentages are of those energies' mean size.", "method": "Plane-wave PAW DFT in our DFT code. rev-vdW-DF2 made the structures and vibrations, from starts that learned potentials proposed, and r²SCAN+rVV10, optB88-vdW and RPBE are single points on those structures. optB88-vdW is close kin to rev-vdW-DF2, so their agreement shows little, and RPBE has no dispersion, so it binds large fragments too weakly. A star marks what is adsorbed. Each fragment is alone in its cell on a clean face, where a film that grows is crowded and rough. Energies are electronic, with no zero-point energy unless they say so. The slab is Pt48Si48, with its lowest 48 atoms held, in a cell of 1.58 nm² by 25 Å, with a dipole correction. Its k-mesh is 2×2 shifted for structures and 2×2 shifted for energies, which are extrapolated from a Gaussian smearing of 0.2 eV. Each energy had a search for lower electronic states. rev-vdW-DF2's also tested for a magnet, and the other methods have spin only where it found one. Wavenumbers are with the slab held still, so by the reduced mass the stretch of a bond to one of its atoms is too low, by up to about half where that atom is much the lighter. Reactants and products are each at their lowest found, and apart, from runs that aren't among those timed here. Atoms count as bonded within 1.22 times the sum of their covalent radii plus 0.1 Å, and hollows of different stacking aren't told apart.", "search": "The learned potential PET-MAD began 18 scans and 40 guesses with the bonds half made, and refined the lowest, which it also tried at 24 other places. Another learned potential climbed from 32 copies of the lowest tops. DFT tried 3 of the lowest paths, and a lower one may exist. Moves between sites and conformers are taken to be faster than the step. One calculator jumped between all these structures, which is the likely cause of any warning on its trajectory's energy.", "known_errors": ["Against 15 barriers of small molecules on Ru, Rh, Ir and NiAl, derived from measurements (three are those of functionals that match molecular beams, one of them RPBE), the mean absolute error was 0.41 eV (46% of the mean size) in rev-vdW-DF2, 0.50 (55%) in r²SCAN+rVV10, 0.35 (39%) in optB88-vdW and 0.16 (18%) in RPBE. On average rev-vdW-DF2 put the 7 from the gas 0.56 eV (77%) too low, the 5 splittings on the surface 0.29 eV (31%) too low and the 3 recombinations 0.28 eV (22%) too high. In rev-vdW-DF2, 29 differences between them of over 0.2 eV (0.87 on average) were 58% off, and 86% had the right sign. So rev-vdW-DF2 missed our pass mark (0.2 eV and 25%, with differences under 50% off and 85% right in sign). RPBE met it. Trends between faces are barely tested. No measured case had a halogen, a precursor or a large ligand, or was on Mo or a silicide.", "A random 162 steps were searched again on PET-MAD alone, about three times as hard and from another seed. In rev-vdW-DF2 its top was over 0.1 eV lower (about 14% of a typical barrier) in 24, and that much higher in 11. Only 10 of the lower ones were converged saddles that lead to the products, and those were at most 0.5 eV lower.", "As a test of the program alone, VASP made r²SCAN+rVV10 single points on the same structures for 1099 steps of smaller fragments without spin. Its barriers differed from our DFT code's by a mean 0.004 eV (0.6% of their mean size), and by at most 0.03."], "outcome": "The top is a saddle that was converged on DFT's forces, with a negative curvature along its mode. DFT relaxations from its two sides gave the structures before and after it. Those could stop at 0.05 eV/Å, so either may be a shelf and no true minimum.", "top_above_the_reactants_eV": {"rev-vdW-DF2": 0.58, "r²SCAN+rVV10": 0.68, "optB88-vdW": 0.56, "RPBE": 0.43, "range": "0.25 eV, 44% of their mean size (0.12 eV without RPBE)"}, "reaction_energy_eV": {"rev-vdW-DF2": 0.07, "r²SCAN+rVV10": 0.09, "optB88-vdW": 0.05, "RPBE": -0.25, "range": "0.34 eV, 296% of their mean size (0.04 eV without RPBE)", "signs": "differ, but only by RPBE's"}, "rates": {"about": "By transition-state theory, at kT/h over the highest in free energy of the top and the two sides, with no tunnelling, diffusion or count of equivalent paths. Where two fragments meet, a constant is per site, and is to be multiplied by both coverages. The adsorbate's atoms vibrate harmonically on a rigid slab, with imaginary modes and those under 50 cm⁻¹ raised to that, which understates the entropy of what is loosely bound.", "°C": [200, 300, 400], "forward": {"rev-vdW-DF2_zero_point_change_to_the_top_eV": -0.05, "rev-vdW-DF2_prefactor_over_the_top_at_300_°C_per_s": "1.4e+13", "log10_rate_constant_per_s": {"rev-vdW-DF2": [7.4, 8.4, 9.1], "r²SCAN+rVV10": [6.3, 7.6, 8.4], "optB88-vdW": [7.6, 8.6, 9.3], "RPBE": [9.0, 9.8, 10.3], "range": [2.7, 2.2, 1.9], "range_without_RPBE": [1.3, 1.0, 0.9]}}, "backward": {"rev-vdW-DF2_zero_point_change_to_the_top_eV": 0.01, "rev-vdW-DF2_prefactor_over_the_top_at_300_°C_per_s": "2.3e+11", "log10_rate_constant_per_s": {"rev-vdW-DF2": [5.8, 6.7, 7.4], "r²SCAN+rVV10": [4.9, 6.0, 6.8], "optB88-vdW": [5.7, 6.7, 7.4], "RPBE": [4.1, 5.3, 6.2], "range": [1.7, 1.4, 1.2], "range_without_RPBE": [0.9, 0.7, 0.6]}}}, "in_rev-vdW-DF2": {"apart": {"SiFN(CH3)2*": "N to 1 Si; Si to 2 Pt and 1 Si", "N(CH3)2*": "N to 1 Si", "SiF*": "Si to 2 Pt and 1 Si"}, "along_the_path": {"before": {"eV_against_the_top_on_the_structures_mesh": -0.08, "parting_N5–Si10_Å": 2.02, "bonded": "N to 1 Si; Si to 2 Pt and 1 Si"}, "top": {"eV_against_the_top_on_the_structures_mesh": 0.0, "parting_N5–Si10_Å": 2.45, "bonded": "N to 1 Si; Si to 2 Pt and 1 Si"}, "after": {"eV_against_the_top_on_the_structures_mesh": -0.54, "parting_N5–Si10_Å": 3.86, "bonded": "N to 1 Si; Si to 2 Pt and 1 Si"}}, "at_the_top": {"bonds_to_the_slab_Å": {"N5–Si(s)": [1.84], "Si10–Si(s)": [2.37], "Si10–Pt(s)": [2.5, 2.5]}, "own_bonds_Å": {"C1–N5": 1.48, "N5–C6": 1.48, "Si10–F11": 1.62}, "bader_charge_e": -0.09, "bader_charges_e": {"C1": 0.29, "N5": -1.35, "C6": 0.29, "Si10": 1.4, "F11": -0.86}, "work_function_eV": {"clean": 5.07, "with_it": 4.64}, "d_band_centre_of_the_bonded_atoms_when_clean_eV": -3.4, "largest_move_of_a_slab_atom_Å": 0.41, "wavenumbers_cm-1": "135i 78 95 123 159 189 206 229 257 273 302 327 374 518 797 886 1008 1072 1104 1131 1205 1381 1407 1419 1431 1441 1450 2905 2909 2973 2986 3010 3022", "structure_Å": "C1 0.00 0.00 2.30; H2 0.87 -0.10 1.63; H3 -0.10 1.06 2.58; H4 0.17 -0.60 3.20; N5 -1.22 -0.50 1.62; C6 -2.35 -0.49 2.58; H7 -3.27 -0.81 2.07; H8 -2.50 0.52 2.99; H9 -2.12 -1.19 3.40; Si10 -0.65 -2.78 0.92; F11 -0.26 -2.95 2.49; Si(s) -1.55 0.20 -0.05; Pt(s) -0.82 -1.76 -1.36; Pt(s) 1.11 -3.75 -0.57; Si(s) -2.81 -3.03 -0.02"}}, "run_times": ["a search for a fragment's poses with the learned potential PET-MAD (107 atoms): 589 s on 16 vCPUs (AMD EPYC).", "a search for a step's saddles with the learned potential PET-MAD (107 atoms): 785 s on 16 vCPUs (Intel Xeon).", "rev-vdW-DF2 search for a saddle and its ends in our DFT code, with the learned potential PET-MAD choosing the steps (107 atoms): 1,259 s on 16 vCPUs (Intel Xeon).", "rev-vdW-DF2 relaxation of a slab in our DFT code (96 atoms): 43 s on 16 vCPUs (AMD EPYC).", "rev-vdW-DF2 single point on a slab in our DFT code, with a search for lower electronic states, 3 runs (96 to 107 atoms): 25 to 348 s each on 16 vCPUs (AMD EPYC).", "r²SCAN+rVV10 single point on a slab in our DFT code, with a search for lower electronic states, 2 runs (96 to 107 atoms): 137 to 188 s each on 16 vCPUs (AMD EPYC).", "optB88-vdW single point on a slab in our DFT code, with a search for lower electronic states, 2 runs (96 to 107 atoms): 42 s each on 16 vCPUs (AMD EPYC).", "RPBE single point on a slab in our DFT code, with a search for lower electronic states, 2 runs (96 to 107 atoms): 25 to 38 s each on 16 vCPUs (AMD EPYC).", "searches for saddles and their ends with a learned potential, and not DFT (107 atoms): 28 s on one shared H100.", "rev-vdW-DF2 force constants of an adsorbate by finite differences in our DFT code, 2 runs (107 atoms): 848 to 960 s each on 16 vCPUs (AMD EPYC, Intel Xeon)."]}